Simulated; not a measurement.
{"formula": "HfZr6Zn", "space_group": "Pm-3", "property": "Bader charges", "method": {"name": "r²SCAN, with Bader's analysis of the density", "program": "our DFT code", "known_error": "In our tests on over 100 crystals, our DFT code's and VASP's mean charges of an element differed by 0.01 e in the median, and by about 0.3 e at most, in perchlorates, where our DFT code's match a calculation with all the electrons."}, "notes": ["A Bader charge is not an oxidation state: in a salt it's usually smaller, and in an alloy it also counts how the atoms share the space.", "Our own script averages the atoms' charges, and gives any maximum of the density on a bond between two like atoms of a non-metal or metalloid to those atoms.", "Electrons between the atoms, as in an electride, count as an atom's unless the density has a maximum there.", "The values leave out spin–orbit coupling."], "values": {"mean_charges_e": {"Hf": -0.56, "Zr": 0.35, "Zn": -1.55}, "mean_basin_volumes_Å3": {"Hf": 25.6, "Zr": 20.8, "Zn": 24.9}}, "structure": {"cell": {"a": 5.594}, "sites": [["Hf", "1a", 0, 0, 0], ["Zr", "6f", 0.2551, 0, 0.5], ["Zn", "1b", 0.5, 0.5, 0.5]], "relaxed_in": "r²SCAN", "starting_structure": "a calculated one from the Alexandria database"}, "ground_state": {"method": "r²SCAN", "program": "our DFT code", "energy_above_hull_meV_per_atom": 117, "magnetic_order": "none"}, "run_times": {"this_property": ["Our DFT code, r²SCAN single point with Bader charges (8 atoms, 500 k-points): 23 s on 4 vCPUs (Intel Xeon)."]}}